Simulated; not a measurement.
{"formula": "Ba2OIF", "space_group": "Cmme", "property": "band gap", "method": {"name": "HSE06, without phonons or spin–orbit coupling, but for the values that name the coupling", "program": "dft", "known_error": "In our tests on crystals other than halides to which it gave 4 to 6 eV, HSE06 missed 14 measured band gaps by 0.4 eV on average, nearly always too narrow, and 28 edges of absorption by as much, either way."}, "notes": ["The change that spin–orbit coupling makes to the gap is from HSE06 made self-consistent with it."], "values": {"band_gap_eV": 4.73, "gap_type": "direct", "valence_top_at": "Γ", "conduction_bottom_at": "Γ", "least_direct_gap_eV": 4.73, "band_gap_with_spin_orbit_eV": 4.66, "least_direct_gap_with_spin_orbit_eV": 4.66}, "structure": {"cell": {"a": 6.297, "b": 14.057, "c": 6.308}, "sites": [["Ba", "8m", 0, 0.0895, 0.2281], ["O", "4a", 0.25, 0, 0], ["I", "4g", 0, 0.25, 0.7464], ["F", "4b", 0.25, 0, 0.5]], "relaxed_in": "r²SCAN+rVV10", "starting_structure": "a calculated one, made by putting other elements into a structure from the Materials Project or the Crystallography Open Database and relaxing it with the learned potential PET-OMat"}, "ground_state": {"method": "r²SCAN+rVV10", "program": "dft", "energy_above_hull_meV_per_atom": 0, "band_gap_eV": 3.94, "band_gap_with_spin_orbit_eV": 3.92, "magnetic_order": "none"}, "run_times": {"this_property": ["HSE06 single point with band energies, 2 runs (10 atoms, 3×3×3 k-mesh): 10 s (bands at 1 k-point) and 15 s (bands at 6 k-points) on 16 vCPUs (AMD EPYC).", "HSE06+SOC single point with band energies (10 atoms, 3×3×3 k-mesh, bands at 1 k-point): 50 s on 16 vCPUs (AMD EPYC).", "Together these used 20 vCPU-minutes."]}}